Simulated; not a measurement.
{"formula": "BiPoBr", "space_group": "P3m1", "property": "relaxed structure and formation energy", "method": {"name": "r²SCAN+rVV10", "program": "dft", "known_error": "On layered crystals in our tests, it missed measured formation enthalpies by 0.08 eV per atom and volumes by 1.9% on average."}, "notes": ["A learned potential took the relaxation's first steps, and DFT finished it. No distortion of lower symmetry was looked for, except any that an order of spins or orbitals brings, so the crystal may be unstable against one.", "The hull is built from a list of measured and predicted phases of these elements, in the same method. Most of those were relaxed by a learned potential and then loosely by DFT, which in a few left the potential's cell as it was.", "Without spin–orbit coupling, which lowers free atoms of Tl, Pb, Bi and Po, the cohesive energy is too high.", "The density takes Po's mass number as 209.", "Nearly all the compounds of Po from which the hull is built are copies of like elements' compounds, so a missing competing phase is likelier than usual.", "Polonium has no stable isotope, so this crystal is radioactive.", "Without spin–orbit coupling, the gap in r²SCAN+rVV10 of a compound of Pb, Bi or Po can be far wider than the real one, as it is in PbTe and Bi₂Te₃.", "With spin–orbit coupling a gap in r²SCAN+rVV10 is usually too narrow, so it needn't be nearer the real one than the gap without."], "structure": {"cell": {"a": 4.341, "c": 6.566}, "sites": [["Bi", "1a", 0, 0, 0], ["Po", "1b", "1/3", "2/3", 0.2756], ["Br", "1c", "2/3", "1/3", 0.7106]], "relaxed_in": "r²SCAN+rVV10", "before_relaxation": {"source": "a guess, made by putting other elements into another crystal's structure, with its cell estimated from like compounds, by learned potentials and a fit to DFT's volumes", "space_group": "P3m1", "cell": {"a": 4.435, "c": 6.565}, "sites": [["Bi", "1a", 0, 0, 0], ["Po", "1b", "1/3", "2/3", 0.2681], ["Br", "1c", "2/3", "1/3", 0.7191]]}}, "values": {"formation_energy_eV_per_atom": -0.5, "energy_above_hull_meV_per_atom": 0, "cohesive_energy_eV_per_atom": 2.66, "band_gap_eV": 0.95, "gap_is_direct": true, "least_direct_gap_eV": 0.95, "density_g_per_cm3": 7.72, "volume_Å3_per_atom": 35.72, "magnetic_order": "none", "formation_energy_with_spin_orbit_eV_per_atom": -0.422, "band_gap_with_spin_orbit_eV": 0.0, "states_at_fermi_level_with_spin_orbit_per_eV_per_atom": 0.015, "dimensions_of_bonding": 2, "is_polar": true, "nearest_neighbours_Å": {"Bi–Po": 3.09, "Bi–Br": 3.15}, "neighbours": {"Bi": "3 Po at 3.09 Å and 3 Br at 3.15 Å", "Po": "3 Bi at 3.09 Å", "Br": "3 Bi at 3.15 Å [BrBi₃ trigonal pyramid]"}, "lowest_mixture_of_other_formulas": [{"formula": "Bi2Po3", "space_group": "R-3m", "share_of_atoms": 0.556, "formation_energy_eV_per_atom": -0.162, "structure_is_by_analogy": true}, {"formula": "BiBr3", "space_group": "C2/m", "share_of_atoms": 0.444, "formation_energy_eV_per_atom": -0.814, "structure_is_from": "the Materials Project"}], "energy_above_that_mixture_meV_per_atom": -48}, "notes_on_the_results": {"notes": ["The values with spin–orbit coupling rest on a further run, with no atom moved. All the others leave it out. In our tests on four compounds of Pb, formation energies lay 0.12 eV per atom below measured enthalpies on average without the coupling, and 0.03 below with it. The states at the Fermi level that it has with the coupling are averaged over about 0.1 eV, and the mesh of k-points doesn't resolve so few. The states vary steeply with energy near the Fermi level, so their average can be far from the density at that level itself.", "Through its 3 Br, Bi shares corners with 6 Bi (Bi–Br–Bi 87°). That count leaves out Po.", "The strongest bonds, judged by their lengths, form layers, and the shortest contact between those is Po–Br at 3.80 Å.", "The formation energy is relative to rhombohedral Bi, simple cubic Po and solid Br₂.", "Another structure of this formula, one built by analogy with a form of BiTeCl, in space group P6_3mc, lies 1 meV per atom above the crystal, which counts as a tie, and has nearly the same volume.", "The relaxed crystal is itself among the listed phases, one built by analogy with a form of BiTeBr.", "No moments survive from a start with parallel spins.", "The band gap is direct, at A.", "With spin–orbit coupling any gap is at most 0.04 eV."]}, "run_times": {"relaxation_and_ground_state": ["The learned potential PET-MAD, first guess at the structure, which DFT may not use (3 atoms): 13 s on 4 vCPUs (AMD EPYC).", "r²SCAN+rVV10 single point, 2 runs (3 atoms): 14 s (144 k-points) and 29 s (100 k-points, spin-polarised) on 4 vCPUs (Intel Xeon).", "r²SCAN+rVV10 relaxation, 2 runs (3 atoms): 1.9 min (450 k-points, 7 steps) and 2.5 min (240 k-points, 12 steps) on 4 vCPUs (Intel Xeon).", "r²SCAN+rVV10 single point with band energies, 2 runs (3 atoms, 240 k-points): 15 s (bands at 3 k-points) and 23 s (bands at 141 k-points) on 4 vCPUs (Intel Xeon).", "r²SCAN+rVV10+SOC single point with band energies (3 atoms, 144 k-points, bands at 8 k-points): 41 s on 4 vCPUs (Intel Xeon).", "r²SCAN+rVV10+SOC single point with band energies (3 atoms, 144 k-points, with a search for the band edges over many further k-points): 42 s on 16 vCPUs (Intel Xeon).", "r²SCAN+rVV10+SOC single point with density of states (3 atoms, 1,521 k-points): 74 s on 16 vCPUs (Intel Xeon).", "Together these used 57 vCPU-minutes."]}}